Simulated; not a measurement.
{"formula": "Ba2EuB6O12", "space_group": "R-3", "property": "electric field gradients and quadrupole couplings", "method": {"name": "r²SCAN", "program": "dft", "known_error": "In our tests on 74 crystals, none a known magnet or with a U, 83 quadrupole couplings lay typically 10% from the measured ones, but small ones can be far off, and in four salts with nearly degenerate d orbitals Fe's Mössbauer splittings were mostly 1.6 to 3 times too large."}, "notes": ["The gradients are for atoms at rest. Vzz is the tensor's principal value of largest size. A coupling is the size of eQVzz/h, for the isotope's tabulated quadrupole moment Q (Stone, IAEA, INDC(NDS)-0833, 2021). A site's number counts its element's sites in the structure's order.", "Spin–orbit coupling is left out, which can move the gradients at and beside Eu. In our tests it moved some heavy elements' by next to nothing, and Bi's in Bi₂Se₃ by over half.", "We haven't compared a gradient at Eu with measurement, so the known error doesn't cover it.", "The gradients are those of the magnetic state, whose order, uneven filling of the orbitals or slight distortion can give a site a gradient or an asymmetry that the structure's symmetry forbids. Where it makes a site's atoms differ, the largest is given. An NQR line leaves out the hyperfine field of that order, which would split it.", "The remaining notes are on the crystal's structure and ground state.", "r²SCAN can make the volume of a compound of divalent Eu 5% too small.", "r²SCAN puts europium's filled 4f states too high, so the real gap may be much wider than r²SCAN's.", "r²SCAN can choose the wrong magnetic order, or give one to a crystal that really has none."], "caution": "The crystal's structure or ground state is in some doubt; see the notes after the results.", "structure": {"cell": {"a": 7.213, "c": 18.465}, "sites": [["Ba", "6c", 0, 0, 0.2046], ["Eu", "3a", 0, 0, 0], ["B", "18f", 0.0407, 0.2147, 0.5806], ["O", "18f", -0.0048, 0.7404, 0.0907], ["O", "18f", 0.0391, 0.2079, 0.4173]], "relaxed_in": "r²SCAN", "starting_structure": "a guess, made by putting other elements into another crystal's structure, and relaxing or resizing it with learned potentials"}, "values": {"sites": {"Ba": {"Vzz_1e21_V_per_m2": 10.4, "asymmetry": 0.0, "isotope": "137Ba", "quadrupole_coupling_size_MHz": 59.2, "highest_NQR_line_MHz": 29.6}, "Eu": {"Vzz_1e21_V_per_m2": -17.8, "asymmetry": 0.0, "isotope": "151Eu", "quadrupole_coupling_size_MHz": 389, "highest_NQR_line_MHz": 117}, "B": {"Vzz_1e21_V_per_m2": 2.54, "asymmetry": 0.64, "Vzz_axis": "along c", "isotope": "11B", "quadrupole_coupling_size_MHz": 2.49, "highest_NQR_line_MHz": 1.33}, "O1": {"Vzz_1e21_V_per_m2": -6.2, "asymmetry": 0.29, "isotope": "17O", "quadrupole_coupling_size_MHz": 3.84, "highest_NQR_line_MHz": 1.13}, "O2": {"Vzz_1e21_V_per_m2": 7.71, "asymmetry": 0.47, "isotope": "17O", "quadrupole_coupling_size_MHz": 4.77, "highest_NQR_line_MHz": 1.38}}}, "ground_state": {"method": "r²SCAN", "program": "dft", "energy_above_hull_meV_per_atom": 4, "magnetic_order": "ferromagnetic", "kind_of_order_is_decided_in_this_method": false}, "notes_on_the_results": {"notes": ["By Löwdin's projections, B's p orbital along the axis of Vzz holds 0.54 electrons, and the two across it 0.63 each on average. These counts move charge from anions to cations, so they compare only between sites with like neighbours, and to about 0.03 electron. In our tests an imbalance of under 0.2 electron followed the gradient poorly.", "The remaining notes are on the crystal's structure and ground state.", "The magnetic order is undecided, since the lowest states are too close to rank with confidence. The spins lie 7.2 Å or more apart and hardly couple, so they would be paramagnetic at all but the lowest temperatures."]}, "run_times": {"this_property": ["r²SCAN single point with electric field gradients (21 atoms, 150 k-points, spin-polarised): 22 s on 16 vCPUs (Intel Xeon).", "r²SCAN single point (21 atoms, 150 k-points, spin-polarised): 29 s on 16 vCPUs (Intel Xeon).", "Together these used 14 vCPU-minutes."]}}